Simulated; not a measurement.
{"formula": "Rb2VI4Br2", "space_group": "C2/m", "property": "band gap", "method": {"name": "HSE06, without phonons or spin–orbit coupling", "program": "dft", "known_error": "In our tests on 44 magnetic insulators of 3d metals, HSE06 missed the measured gap, mostly an edge of absorption, by 0.7 eV on average, and was usually too wide."}, "notes": ["The least direct gap is taken within one spin.", "Spin–orbit coupling, which is left out, may narrow this gap.", "In our tests on 207 iodides, it took 0.2 eV off the gap in the median, and up to 0.5.", "HSE06's band edges were sought on its k-mesh, at points where the ground state's bands lie at or near their edges, and where its own levels pointed to a narrower gap. So a place that symmetry doesn't fix is usually taken from those bands, and is only rough.", "HSE06 can hold up moments and open a false gap in a compound that is really a metal, as many with one d electron or a mixed valence are.", "HSE06 with spin–orbit coupling isn't set up here for magnets.", "Coordinates of k are in the reciprocal axes of the conventional cell.", "The remaining notes are on the crystal's structure and ground state.", "The ground state's two gaps alone don't show whether spin–orbit coupling has inverted the bands.", "r²SCAN+U+rVV10 can choose the wrong magnetic order, or give one to a crystal that really has none.", "A U can give moments to a compound with one d electron that really has none, as it does the metal SrVO₃, and VO₂, whose ions really pair."], "caution": "The crystal's structure or ground state is in some doubt; see the notes after the results.", "structure": {"cell": {"a": 12.86, "b": 8.008, "c": 6.422, "beta": 99.16}, "sites": [["Rb", "4i", 0.3535, 0, 0.2195], ["V", "2a", 0, 0, 0], ["I", "8j", 0.1078, 0.246, 0.2554], ["Br", "4i", 0.1351, 0, 0.784]], "relaxed_in": "r²SCAN+U+rVV10 (U = 1 eV on V)", "starting_structure": "a calculated one from the Alexandria database"}, "values": {"band_gap_eV": 1.04, "gap_type": "between opposite spins", "valence_top_at": "near k = (0.41, 0, 0.33)", "conduction_bottom_at": "zone-boundary point k = (0.5, 0.5, 0)", "least_direct_gap_eV": 1.09, "least_direct_gap_at": "zone-boundary point k = (0, 0, 0.5)", "band_gap_with_spin_orbit_eV": null, "sizes_of_the_largest_moments_within_atomic_spheres_μB": {"V": 1.1}}, "ground_state": {"method": "r²SCAN+U+rVV10", "program": "dft", "energy_above_hull_meV_per_atom": 94, "band_gap_eV": 0.24, "band_gap_with_spin_orbit_eV": 0.16, "magnetic_order": "ferromagnetic", "kind_of_order_is_decided_in_this_method": false}, "notes_on_the_results": {"notes": ["The valence top is in the minority spin, and the conduction bottom in the other.", "The remaining notes are on the crystal's structure and ground state.", "The magnetic order is undecided, since the lowest states are too close to rank with confidence."]}, "run_times": {"this_property": ["HSE06 single point with band energies, 3 runs (9 atoms, 36 k-points, spin-polarised): from 46 s (bands at 6 k-points) to 84 s (bands at 17 k-points) on 16 vCPUs (Intel Xeon), summing to 3.0 min."]}}